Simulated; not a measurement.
{"what": "The least recoil energy that knocks F off a surface, as in sputtering and in the ion step of plasma atomic layer etching", "surface": "a monolayer of MoS₂, then modified (added F: 4 in the cell, or 2.9 per nm²)", "kick": "It's given to the F atom, along the outward normal.", "series": "Other records change the material, its ending, the modifier, its coverage, the kicked atoms or the angle.", "method": "Born–Oppenheimer molecular dynamics in plane-wave PAW DFT, with r²SCAN in VASP, a cutoff of 400 eV and no dipole correction. It has Γ alone, Gaussian smearing of 0.08 eV, whose free energy it follows, and the PAW files F, Mo and S.", "search": "The kicked atoms are given one common velocity, and the rest start still, at 0 K. Velocity Verlet moves them on VASP's forces, with no thermostat and a time step that keeps each move under about 0.1 Å. As bonds stretch, the electrons are solved again from spin-polarised starts, and a lower state is taken. A trial near the threshold then goes back to about where that state became the lower. The energy that it still gains is added to the outward motion of the kicked atoms and their ligands. A trial ends once the leading atom has turned back, or has come clear, with whatever it carries, by 2.5 Å more than the covalent radii's sum and at least 4 Å, or by 0.8 Å less once it's over the whole slab and pulled by under 0.2 eV/Å. One that does neither in 1.6 ps or 700 steps, or that nears the slab's next image, counts as not leaving. One that is clear counts as leaving if it has energy to spare. That is its kinetic energy along the normal, less the binding that remains and the numerical drift of the total energy, of which a hot molecule, or one with atoms that weren't kicked, is charged only its rise's share. The binding comes from the slab and the fragment calculated apart, each neutral and as it stands. Kicks are tried until one that takes it off and one that doesn't lie within 6%. That assumes that a stronger kick never does less, which can fail where the atom runs into others or can take them with it. Where that seemed likely, a weaker kick was tried too.", "limits": "This is one site and one direction, and counts only the first flight. What leaves is taken to be neutral, and the electrons stay in their lowest state that was found. Their total spin is free to change, which a real flight may be too quick for, and would then cost more. There are no vibrations, which would spread the threshold, and no spin–orbit coupling, which would lower it for a heavy open-shell atom. It isn't the ion energy at which sputtering begins, since an ion passes on only part of its energy, and that has to be turned outwards.", "check_against_measurements": "Three thresholds in r²SCAN were checked against electron-beam damage. A threshold's largest part is the energy to free an atom, which was checked by 24 elements' cohesive energies, without zero-point or spin–orbit terms. In r²SCAN those are a mean of 0.36 eV (6%) off, and the differences between elements 0.51 eV (25%), of which 94% have the right sign. The three thresholds meet the marks that were set beforehand, and those differences miss theirs, of 20%. Neither check has a surface of this sort, so it's unchecked.", "slab": "Mo₁₆F₄S₃₂, over 140 Å². The sheet has the bulk crystal's lattice, and hangs free. The modified layer is the lowest, in r²SCAN+rVV10 in our DFT code, of those that learned potentials proposed after 8,391 trial structures. A plasma leaves a layer that is less ordered, and often thicker. Its lattice is r²SCAN+rVV10's, from our DFT code. Its free atoms were relaxed in r²SCAN in VASP, to a largest force of 0.04 eV/Å.", "threshold_in_r²SCAN": {"eV": 7.37, "between_eV": [7.168, 7.562], "found": "as the middle of those two kicks, to within 2.7%", "the_F_leaves_just_above_it_as": "F", "ratio_to_the_frozen_removal_energy": 1.5}, "the_kicked_atoms": {"about": "In r²SCAN, before the kick. Bonds are judged by distance, up to 1.25 times the covalent radii's sum, but none is counted between a compound's cations, and only one for an H on a non-metal. Bader's charges scatter by about 0.1 e between like atoms.", "kicked_mass_Da": 19.0, "depth_of_the_F_under_the_highest_atom_Å": 4.35, "bonds_to_the_rest_Å": {"F–Mo": [2.11, 2.11]}, "in_the_way": "Going straight, a kicked F would pass 1.31 Å from F 51. They're 2.87 Å apart at rest, and their covalent radii sum to 1.14.", "Bader_charges_e": {"the_kicked_F": -0.63, "mean_of_the_atoms_that_hold_it": {"Mo": 1.3}}, "the_slab's_gap_on_these_k_points_eV": 0.33}, "frozen_removal_energy": {"about": "The energy to take the kicked atoms far away with every atom frozen, theirs and the slab's, as single points on the r²SCAN structure. The slab and the free atoms are each neutral, and each the lowest that a few starting spins led to. The other methods start from r²SCAN's electronic states, and only rVV10 has long-range dispersion. Nothing relaxes, so it's more than a desorption energy.", "eV": {"r²SCAN": 4.91, "r²SCAN+rVV10": 5.02, "PBEsol": 5.28, "RPBE": 4.43, "HSE06": 4.49}, "the_methods": "agree that it costs energy", "spread_eV": 0.85, "spread_%_of_r²SCAN's": 17.3, "moments_in_r²SCAN_μB": {"free F": 1, "the slab that is left": 1.0}, "note": "HSE06's value counts from a spin-polarised run of the whole slab, which ended with no net moment, but 0.03 eV under the run without spin."}, "trials_in_r²SCAN": [{"kick_eV": 7.168, "outcome": "the F turned back", "after_fs": 251, "steps_calculated": 122, "highest_rise_Å": 5.36, "gained_by_changes_of_spin_state_eV": 0.05, "drift_of_the_total_energy_%_of_the_kick": 1.1}, {"kick_eV": 7.562, "outcome": "F leaves", "after_fs": 120, "steps_calculated": 69, "highest_rise_Å": 4.45, "kinetic_energy_along_the_normal_eV": 0.53, "binding_that_remains_eV": 0.44, "spare_eV": 0.06, "gained_by_changes_of_spin_state_eV": 0.05, "drift_of_the_total_energy_%_of_the_kick": 0.4}, {"kick_eV": 7.76, "outcome": "F leaves", "after_fs": 112, "steps_calculated": 67, "highest_rise_Å": 4.48, "kinetic_energy_along_the_normal_eV": 0.68, "binding_that_remains_eV": 0.4, "spare_eV": 0.2, "gained_by_changes_of_spin_state_eV": 0.02, "drift_of_the_total_energy_%_of_the_kick": 0.9}, {"kick_eV": 8.279, "outcome": "F leaves", "after_fs": 96, "steps_calculated": 63, "highest_rise_Å": 4.54, "kinetic_energy_along_the_normal_eV": 1.19, "binding_that_remains_eV": 0.38, "spare_eV": 0.69, "gained_by_changes_of_spin_state_eV": 0.03, "drift_of_the_total_energy_%_of_the_kick": 1.6}, {"kick_eV": 8.96, "outcome": "F leaves", "after_fs": 81, "steps_calculated": 61, "highest_rise_Å": 4.49, "kinetic_energy_along_the_normal_eV": 1.84, "binding_that_remains_eV": 0.39, "spare_eV": 1.35, "gained_by_changes_of_spin_state_eV": 0.03, "drift_of_the_total_energy_%_of_the_kick": 1.1}], "the_slowest_flight_that_left": {"about": "In r²SCAN, after the kick of 7.562 eV. The rise, the kinetic energy and the pull are along the normal, for the centre of mass of the kicked atoms with any ligands that hung on them, less any that have broken away. Their moment is that within the PAW spheres, which hold only part of it.", "columns": ["fs", "rise_Å", "kinetic_energy_eV", "the_cell's_potential_energy_eV", "pull_back_eV_per_Å", "moment_μB"], "rows": [[6.29, 0.54, 6.54, 1.04, 3.03, 0.0], [13.34, 1.07, 4.71, 2.8, 3.79, 0.0], [20.35, 1.51, 2.99, 4.19, 3.91, 0.0], [32.63, 2.06, 1.39, 4.81, 1.71, 0.27], [45.85, 2.51, 0.99, 4.52, 0.45, 0.5], [62.79, 3.02, 0.82, 4.57, 0.34, 0.55], [82.02, 3.54, 0.66, 4.58, 0.25, 0.54], [101.73, 4.03, 0.56, 4.7, 0.11, 0.58]], "hardest_pull_eV_per_Å": 4.01, "at_a_rise_of_Å": 1.33, "as_F_comes_clear": {"angle_from_the_normal_deg": 59, "kinetic_energy_of_its_sideways_motion_eV": 1.46, "kinetic_energy_of_the_slab_eV": 0.82, "largest_move_of_an_atom_of_the_slab_Å": 1.05}}, "least_energy_of_a_particle_that_could_give_the_kick": {"about": "By the kinematics of one elastic head-on collision, from the r²SCAN threshold. They hold only for one direct hit from behind the atom, as by an electron that has crossed a thin foil, and aren't thresholds for a plasma's ions.", "an_ion_eV": {"He": 12.8, "Ne": 7.37, "Ar": 8.43, "Kr": 12.2, "Xe": 16.7}, "an_electron_keV": 60.2}, "tests_of_the_method": {"The frozen removal energy in r²SCAN on a shifted 2×2 mesh": {"eV": 4.92, "difference_eV": 0.01, "difference_%": 0.2}}, "structure": {"about": "In Å, with atoms counted from 0.", "cell": [[12.693, 0.0, 0.0], [-6.346, 10.992, 0.0], [0.0, 0.0, 21.0]], "symbols": ["S", "S", "S", "S", "S", "S", "S", "S", "S", "S", "S", "S", "S", "S", "S", "S", "Mo", "Mo", "Mo", "Mo", "Mo", "Mo", "Mo", "Mo", "Mo", "Mo", "Mo", "Mo", "Mo", "Mo", "Mo", "Mo", "S", "S", "S", "S", "S", "S", "S", "S", "S", "S", "S", "S", "S", "S", "S", "S", "F", "F", "F", "F"], "positions": [[1.596, 0.942, 2.005], [0.017, 3.674, 1.991], [-1.652, 6.359, 1.944], [-3.208, 9.159, 1.972], [4.792, 0.917, 2.009], [3.189, 3.685, 1.995], [1.631, 6.471, 1.94], [-0.153, 9.069, 1.852], [7.904, 0.739, 2.247], [6.355, 3.631, 2.033], [4.794, 6.379, 1.958], [3.156, 9.172, 2.012], [11.103, 0.898, 2.018], [9.51, 3.604, 2.021], [7.925, 6.376, 1.971], [6.342, 9.193, 1.986], [0.008, 1.845, 3.569], [-1.583, 4.572, 3.539], [-3.199, 7.311, 3.523], [-4.764, 10.084, 3.547], [3.186, 1.854, 3.562], [1.604, 4.632, 3.534], [-0.076, 7.371, 3.432], [-1.625, 10.058, 3.533], [6.363, 1.832, 3.61], [4.764, 4.585, 3.57], [3.282, 7.4, 3.451], [1.842, 11.798, 7.554], [9.551, 1.798, 3.619], [7.937, 4.566, 3.572], [6.356, 7.324, 3.525], [4.782, 10.081, 3.551], [1.602, 0.928, 5.111], [0.028, 3.712, 5.101], [-1.585, 6.421, 5.064], [-3.195, 9.142, 5.089], [4.759, 0.886, 5.11], [3.159, 3.707, 5.116], [1.614, 6.57, 4.994], [-0.029, 9.14, 4.981], [7.982, 0.843, 5.191], [6.346, 3.679, 5.142], [4.765, 6.449, 5.087], [-0.125, 11.296, 8.036], [11.146, 0.88, 5.148], [9.55, 3.675, 5.12], [7.927, 6.416, 5.107], [6.349, 9.151, 5.098], [3.411, 9.041, 4.768], [2.866, 11.999, 9.121], [1.828, 13.684, 7.583], [2.801, 10.2, 7.32]], "held_atoms": [], "kicked_atoms": [48], "direction_of_the_kick": [0, 0, 1], "moves_of_over_0.2_Å_by_the_end_of_the_trial_at_7.562_eV": {"S 11": [-0.41, 0.19, 0.95], "Mo 27": [-0.1, 0.28, 0.27], "S 43": [-0.14, 0.31, 0.06], "F 48": [1.95, -3.03, 4.45], "F 49": [-0.51, 0.74, 0.29], "F 50": [-0.3, 0.26, -0.29], "F 51": [-0.11, 0.2, 0.45]}}, "run_times": ["r²SCAN relaxation in VASP (52 atoms): 1,520 s on 16 vCPUs (AMD EPYC).", "single point in VASP (r²SCAN), 8 runs (51 to 52 atoms): 110 to 1,054 s each on 16 vCPUs (AMD EPYC, Intel Xeon).", "single points of a free atom or molecule in VASP, in several spin states (r²SCAN) (1 atoms): 45 s on 16 vCPUs (AMD EPYC).", "a leg of a r²SCAN trajectory in VASP, 22 runs (52 atoms): 2,078 to 6,092 s each on 16 vCPUs (AMD EPYC, Intel Xeon).", "single points in VASP (r²SCAN, r²SCAN+rVV10, PBEsol, RPBE), 2 runs (51 to 52 atoms): 225 to 617 s each on 16 vCPUs (AMD EPYC, Intel Xeon).", "single points of a free atom or molecule in VASP, in several spin states (r²SCAN, r²SCAN+rVV10, PBEsol, RPBE) (1 atoms): 59 s on 16 vCPUs (AMD EPYC).", "r²SCAN single point in VASP, with Bader's charges by critic2 (52 atoms): 140 s on 16 vCPUs (AMD EPYC).", "single points in VASP (r²SCAN, HSE06), 2 runs (51 to 52 atoms): 358 to 1,775 s each on 16 vCPUs (AMD EPYC).", "single points of a free atom or molecule in VASP, in several spin states (r²SCAN, HSE06) (1 atoms): 47 s on 16 vCPUs (AMD EPYC)."]}